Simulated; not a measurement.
{"formula": "SrRhPdBi2", "space_group": "P2_1/m", "property": "electric field gradients and quadrupole couplings", "method": {"name": "r²SCAN+rVV10", "program": "our DFT code", "known_error": "In our tests on 74 crystals, 83 quadrupole couplings of various elements lay typically 10% from the measured ones, and within 25% four times in five, though small ones can be far off."}, "notes": ["The gradients are for atoms at rest. Vzz is the tensor's principal value of largest size. A coupling is the size of eQVzz/h, for the isotope's tabulated quadrupole moment Q (Stone, IAEA, INDC(NDS)-0833, 2021, and for Bi arXiv:2503.19488). A site's number counts its element's sites in the structure's order. The gradients are calculated with harder PAW data than usual, which can change the gradients at elements other than Bi by about a tenth.", "Spin–orbit coupling is left out, which can move the gradients at and beside Bi. In our tests it moved some heavy elements' by next to nothing, and Bi's in Bi₂Se₃ by over half.", "The gradient at Pd is what is left of large parts that cancel. In our repeats of gradients over 0.3 × 10²¹ V/m² that passed our other checks, our DFT code's and VASP's sizes differed by over a quarter at 3 of 36 sites of Pd and 12 of 55 of Pt."], "caution": "Some of these results are doubtful; see the notes after them.", "values": {"sites": {"Sr": {"Vzz_1e21_V_per_m2": 1.82, "asymmetry": 0.86, "isotope": "87Sr", "quadrupole_coupling_size_MHz": 13.4, "highest_NQR_line_MHz": 2.1}, "Rh": {"Vzz_1e21_V_per_m2": 1.27, "asymmetry": 0.37}, "Pd": {"Vzz_1e21_V_per_m2": 3.71, "asymmetry": 0.78, "isotope": "105Pd", "quadrupole_coupling_size_MHz": 59.2, "highest_NQR_line_MHz": 16.2}, "Bi1": {"Vzz_1e21_V_per_m2": -9.47, "asymmetry": 0.89, "Vzz_axis": "towards a neighbouring Pd", "isotope": "209Bi", "quadrupole_coupling_size_MHz": 96.7, "highest_NQR_line_MHz": 15.0}, "Bi2": {"Vzz_1e21_V_per_m2": -28.7, "asymmetry": 0.28, "Vzz_axis": "along c", "isotope": "209Bi", "quadrupole_coupling_size_MHz": 293, "highest_NQR_line_MHz": 48.4}}}, "structure": {"cell": {"a": 4.884, "b": 4.805, "c": 10.399, "beta": 92.03}, "sites": [["Sr", "2e", 0.2389, 0.25, 0.2438], ["Rh", "2e", 0.2615, 0.25, 0.6195], ["Pd", "2e", 0.8107, 0.25, 0.0013], ["Bi", "2e", 0.2924, 0.25, 0.8751], ["Bi", "2e", 0.7526, 0.25, 0.5015]], "relaxed_in": "r²SCAN+rVV10", "starting_structure": "a calculated one from the Open Quantum Materials Database"}, "ground_state": {"method": "r²SCAN+rVV10", "program": "our DFT code", "energy_above_hull_meV_per_atom": 18, "magnetic_order": "none"}, "notes_on_the_results": {"notes": ["By Löwdin's projections, Bi1's p orbital along the axis of Vzz holds 1.15 electrons, and the two across it 1.13 each on average; Bi2's p orbital along the axis of Vzz holds 1.22 electrons, and the two across it 1.02 each on average. These counts move charge from anions to cations, so they compare only between sites with like neighbours, and to about 0.03 electron. In our tests an imbalance of under 0.2 electron followed the gradient poorly.", "At Sr, Rh and Pd, a coarser mesh of k-points may change the gradient by up to a quarter, or by 0.04 × 10²¹ V/m² where it is small.", "Where the asymmetry is near 1, Vzz's sign and axis say little."]}, "run_times": {"this_property": ["Our DFT code, r²SCAN+rVV10 single point with electric field gradients, 2 runs (10 atoms, 800 eV cutoff): 70 s (756 k-points) and 2.1 min (1,690 k-points) on 16 vCPUs (AMD EPYC).", "Our DFT code, r²SCAN+rVV10 single point (10 atoms, 360 k-points): 24 s on 16 vCPUs (AMD EPYC).", "Together these used 58 vCPU-minutes."]}}